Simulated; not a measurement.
{"formula": "BaZnO2", "space_group": "P3_121", "property": "core-level shift in X-ray photoemission", "of": {"line": "Zn 2p", "reference": "zinc, in space group 194"}, "method": {"name": "r²SCAN without spin–orbit coupling, with a core electron taken out of one atom in a supercell of 72 atoms, and the valence electrons relaxed (ΔSCF). Our own script subtracts the reference crystal's result", "program": "VASP 6.6.1, with our DFT code and pydefect 0.10.1 for a charged supercell's images", "known_error": "In our tests on 16 lines of oxides with a gap, 11 shifts were 0.4 to 1.5 eV above the measured ones, by 1.1 on average, and the others, which were Ti's and those of the narrow-gap Bi₂O₂Se, were up to 0.8 below them."}, "notes": ["The hole leaves the supercell charged. The screening part includes a correction of +0.48 eV for its periodic images, with the electrons' permittivity of 3.9 that our DFT code gives in r²SCAN.", "Counted from the valence band's top, as the known error's measurements of such crystals are too, a shift tells as much of that top as of the atom's charge. Counted from the Fermi level, as most spectra are, the line would lie higher by up to that top's real distance from the conduction band. The top is r²SCAN's, whose error differs between kinds of state, so a small shift between two crystals with unlike tops may be the functional's.", "A positive shift is a higher binding energy than the reference's. The initial-state part is from the level's depth in the ground state, and the screening part is positive where the hole is screened less well than in the reference. Satellites, vibrations and surfaces are left out.", "The level's depth is from the crystal's own cell, and the screening part from two runs of the supercell with the same settings, with the hole and without. There the hole's atom is a species of its own, and the others may have softer PAW files.", "The reference was calculated at its measured structure.", "The remaining notes are on the crystal's structure and ground state.", "The gap in r²SCAN is typically 20 to 30% too narrow, by our tests."], "structure": {"cell": {"a": 5.88, "c": 6.729}, "sites": [["Ba", "3a", 0.3458, 0, "1/3"], ["Zn", "3b", 0.4162, 0, "5/6"], ["O", "6c", 0.1269, 0.7035, 0.9592]], "relaxed_in": "r²SCAN", "starting_structure": "a measured one from the Crystallography Open Database"}, "values": {"binding_energy_from_the_valence_band_top_eV": 1019.8, "binding_energy_shift_eV": -2.0, "initial_state_part_eV": -3.81, "screening_part_eV": 1.81, "counted_from": "the valence band's top", "reference_counted_from": "the Fermi level"}, "ground_state": {"method": "r²SCAN", "program": "our DFT code", "energy_above_hull_meV_per_atom": 0, "magnetic_order": "none"}, "run_times": {"this_property": ["Our DFT code, r²SCAN DFPT permittivity and Born charges with their ground state (12 atoms, 5×5×5 k-mesh, 5×5×5 k-mesh for the density and further k-points of its own for the field's response): 13 s on 16 vCPUs (AMD EPYC).", "pydefect, image-charge correction: 2 s on 4 vCPUs (AMD EPYC).", "Its runs, timed or not, include those on its reference."]}}